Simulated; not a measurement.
{"formula": "Hf3CuC", "space_group": "Cmcm", "property": "Bader charges", "method": {"name": "r²SCAN, with Bader's analysis of the density", "program": "our DFT code", "known_error": "In our tests on over 100 crystals, our DFT code's and VASP's mean charges of an element differed by 0.01 e in the median, and by about 0.3 e at most, in perchlorates, where our DFT code's match a calculation with all the electrons."}, "notes": ["Sites are numbered by element in the order of the structure's list, and are given only where an element's atoms differ by 0.05 e or more.", "A Bader charge is not an oxidation state: in a salt it's usually smaller, and in an alloy it also counts how the atoms share the space.", "Our own script averages the atoms' charges, and gives any maximum of the density on a bond between two like atoms of a non-metal or metalloid to those atoms.", "Electrons between the atoms, as in an electride, count as an atom's unless the density has a maximum there.", "The values leave out spin–orbit coupling."], "structure": {"cell": {"a": 3.318, "b": 11.212, "c": 8.814}, "sites": [["Hf", "4c", 0, 0.0603, 0.25], ["Hf", "8f", 0, 0.3705, 0.059], ["Cu", "4c", 0, 0.7504, 0.25], ["C", "4a", 0, 0, 0]], "relaxed_in": "r²SCAN", "starting_structure": "a calculated one from the Alexandria database"}, "values": {"mean_charges_e": {"Hf": 1.38, "Cu": -1.81, "C": -2.32}, "charges_of_unlike_sites_e": {"Hf1": 1.29, "Hf2": 1.42}, "mean_basin_volumes_Å3": {"Hf": 15.4, "Cu": 21.6, "C": 14.2}}, "ground_state": {"method": "r²SCAN", "program": "our DFT code", "energy_above_hull_meV_per_atom": 0, "magnetic_order": "none"}, "run_times": {"this_property": ["Our DFT code, r²SCAN single point with Bader charges (10 atoms, 600 k-points): 53 s on 4 vCPUs (AMD EPYC)."]}}